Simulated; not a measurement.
{"formula": "HfTi2B6", "space_group": "P6/mmm", "property": "relaxed structure and formation energy", "method": {"name": "r²SCAN", "program": "dft", "known_error": "On alloys and other crystals with few anions or none in our tests, it missed measured formation enthalpies by 0.05 eV per atom and volumes by 1.5% on average. Its competing phases and elements may have used any of our builds. Put on one zero, their energies agreed within 0.13 meV per atom in nine of ten, but about one magnetic run in fifty ended in another state."}, "notes": ["A learned potential took the relaxation's first steps, and DFT finished it. No distortion of lower symmetry was looked for, except any that an order of spins or orbitals brings, so the crystal may be unstable against one.", "The values with spin–orbit coupling rest on a further run, with no atom moved. All the others leave it out.", "The hull is built from a list of measured and predicted phases of these elements, in the same method. Most of those were relaxed by a learned potential and then loosely by DFT, which in a few left the potential's cell as it was.", "In our tests the cohesive energies of 22 transition metals missed by 0.4 eV per atom on average, and a compound carries its elements' errors in proportion.", "The states at the Fermi level are averaged over about 0.1 eV.", "The formation energy is relative to hcp Hf, ω-Ti (lower in r²SCAN than its usual form) and α-rhombohedral B.", "Our list of phases has no other structure of this formula, so none was compared."], "values": {"formation_energy_eV_per_atom": -1.078, "energy_above_hull_meV_per_atom": 23, "cohesive_energy_eV_per_atom": 6.95, "band_gap_eV": 0.0, "states_at_fermi_level_per_eV_per_atom": 0.11, "unenhanced_sommerfeld_coefficient_mJ_per_K2_per_mol_of_atoms": 0.26, "density_g_per_cm3": 6.94, "volume_Å3_per_atom": 9.01, "magnetic_order": "none", "formation_energy_with_spin_orbit_eV_per_atom": -1.078, "band_gap_with_spin_orbit_eV": 0.0, "states_at_fermi_level_with_spin_orbit_per_eV_per_atom": 0.11, "dimensions_of_bonding": 3, "is_polar": false, "nearest_neighbours_Å": {"B–B": 1.73, "Ti–B": 2.42, "Hf–B": 2.44}, "neighbours": {"Hf": "12 B at 2.44 Å, 6 Ti at 3.06 Å and 2 Hf at 3.33 Å", "Ti": "12 B at 2.42 Å, 3 Hf at 3.06 Å and 5 Ti (3 at 3.06 and 2 at 3.33 Å)", "B": "3 B (1 at 1.73 and 2 at 1.79 Å), 4 Ti at 2.42 Å and 2 Hf at 2.44 Å"}, "lowest_mixture_of_other_formulas": [{"formula": "TiB2", "space_group": "P6/mmm", "share_of_atoms": 0.667, "formation_energy_eV_per_atom": -1.115, "structure_is_from": "the Materials Project"}, {"formula": "HfB2", "space_group": "P6/mmm", "share_of_atoms": 0.333, "formation_energy_eV_per_atom": -1.07, "structure_is_from": "the Materials Project"}], "energy_above_that_mixture_meV_per_atom": 23}, "structure": {"cell": {"a": 5.307, "c": 3.326}, "sites": [["Hf", "1a", 0, 0, 0], ["Ti", "2c", "1/3", "2/3", 0], ["B", "6k", 0.3371, 0, 0.5]], "relaxed_in": "r²SCAN", "before_relaxation": {"source": "a calculated one from the Alexandria database", "space_group": "P6/mmm", "cell": {"a": 5.315, "c": 3.347}, "sites": [["Hf", "1a", 0, 0, 0], ["Ti", "2c", "1/3", "2/3", 0], ["B", "6k", 0.337, 0, 0.5]]}}, "notes_on_the_results": {"notes": ["The relaxed crystal is itself among the listed phases, one from Alexandria.", "No lower state came from starting with parallel spins.", "Its electrons could fill whole bands, but these overlap the next by at least 0.76 eV."]}, "run_times": {"relaxation_and_ground_state": ["The learned potential PET-MAD, first guess at the structure, which DFT may not use (9 atoms): 10 s on 4 vCPUs (AMD EPYC).", "r²SCAN single point, 5 runs (9 atoms): from 7 s (539 k-points, light settings) to 11 s (1,500 k-points) on 4 vCPUs (AMD EPYC), summing to 45 s.", "r²SCAN relaxation (9 atoms, 539 k-points, 5 steps): 15 s on 4 vCPUs (AMD EPYC).", "r²SCAN single point with band energies (9 atoms, 768 k-points, bands at 232 k-points): 11 s on 4 vCPUs (AMD EPYC).", "r²SCAN single point with density of states (9 atoms, 324 k-points, 2,592-point k-mesh for the density of states): 13 s on 4 vCPUs (AMD EPYC).", "r²SCAN+SOC single point with density of states (9 atoms, 324 k-points, 2,592-point k-mesh for the density of states): 14 s on 16 vCPUs (AMD EPYC).", "Together these used 10 vCPU-minutes."]}}